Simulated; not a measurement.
{"material": "amorphous As₃₉Ge₂₄Se₃₇", "nominal_atomic_percent": {"As": 39.0, "Ge": 24.0, "Se": 37.0}, "how_its_cells_were_made": "A learned potential (a NEP) cooled 6 melts of about 99 atoms (starting temperature 1200 K) at 0.7 K/ps, under 0.3 GPa, and another, PET-MAD, annealed them. VASP, in r²SCAN+rVV10 without spin, then relaxed each glass's atoms and volume at 0 K. The melts were cooled under a load, which was chosen to bring six trial glasses near their measured densities. So fast a quench leaves more disorder than a real glass has, and the composition may really crystallise or unmix.", "cell": "Number 5 of 6. One cell's values scatter about the glass's.", "atoms_in_the_cell": {"As": 40, "Ge": 24, "Se": 38}, "structure": {"method": "A learned potential's quench, last relaxed in r²SCAN+rVV10 by our DFT code.", "cubic_cell_side_angstrom": 14.04, "positions_angstrom": {"As": [[2.28, 13.5, 0.45], [6.8, 2.26, 9.97], [6.54, 1.27, 2.25], [13.48, 12.13, 11.71], [8.21, 3.39, 12.92], [8.79, 3.67, 10.46], [10.66, 4.31, 1.49], [6.13, 4.18, 1.41], [6.61, 13.49, 3.94], [1.97, 1.07, 11.22], [7.26, 10.92, 8.17], [2.01, 11.75, 8.64], [2.25, 6.66, 2.64], [5.89, 3.1, 12.18], [13.49, 2.72, 9.07], [1.25, 8.89, 13.58], [10.93, 9.63, 4.59], [7.17, 5.45, 9.9], [8.31, 0.88, 5.09], [1.54, 2.81, 7.77], [8.28, 10.7, 12.45], [2.54, 10.68, 12.37], [13.5, 10.34, 10.03], [1.02, 11.07, 5.45], [1.97, 9.72, 10.15], [3.7, 1.5, 0.95], [7.51, 4.17, 3.54], [9.37, 5.72, 3.08], [4.03, 13.05, 9.13], [3.29, 2.24, 9.46], [9.86, 7.49, 5.53], [5.52, 11.2, 9.87], [4.8, 8.95, 9.45], [12.52, 0.44, 1.89], [6.82, 13.88, 0.26], [13.26, 0.42, 8.31], [5.02, 0.88, 12.96], [3.11, 8.39, 1.1], [8.78, 2.05, 2.9], [6.12, 11.82, 12.13]], "Ge": [[7.17, 5.04, 7.5], [2.55, 10.33, 2.5], [11.0, 5.49, 8.07], [0.15, 7.38, 5.17], [10.26, 7.72, 0.0], [8.48, 0.95, 12.83], [0.68, 13.39, 10.0], [8.34, 7.23, 1.48], [12.76, 4.03, 2.77], [0.72, 13.53, 2.35], [7.96, 7.65, 8.95], [4.81, 9.99, 13.29], [11.22, 12.96, 11.14], [7.78, 8.61, 11.28], [12.0, 6.0, 0.28], [12.97, 0.87, 4.26], [2.01, 5.08, 8.53], [13.76, 6.7, 11.25], [3.72, 4.71, 2.12], [13.96, 6.1, 1.93], [9.76, 10.17, 2.45], [5.18, 12.87, 6.94], [4.22, 5.12, 5.44], [9.81, 13.0, 4.69]], "Se": [[5.28, 6.67, 4.11], [12.03, 13.12, 5.5], [11.93, 6.2, 5.75], [3.88, 12.21, 1.75], [12.41, 8.64, 11.33], [9.41, 7.0, 11.93], [12.4, 3.05, 4.95], [11.0, 9.92, 0.41], [5.47, 10.52, 6.56], [2.87, 9.64, 4.75], [7.85, 0.23, 10.64], [10.64, 14.04, 13.18], [7.46, 13.26, 7.53], [2.71, 3.54, 0.2], [10.23, 8.0, 8.04], [9.24, 4.26, 6.68], [12.29, 5.05, 12.14], [5.51, 3.56, 6.7], [5.35, 8.1, 11.64], [13.71, 2.44, 1.25], [3.31, 4.49, 10.42], [2.97, 3.56, 4.11], [6.75, 7.33, 6.88], [1.79, 6.83, 12.4], [11.03, 0.17, 9.12], [1.28, 0.48, 4.44], [0.13, 2.52, 11.38], [0.27, 11.17, 2.76], [7.55, 9.3, 2.31], [13.68, 9.51, 6.46], [6.46, 6.32, 0.36], [9.26, 10.95, 5.77], [13.07, 8.03, 3.02], [9.65, 11.21, 10.52], [4.6, 0.18, 5.13], [3.0, 6.53, 6.96], [9.65, 12.55, 2.35], [0.09, 6.46, 8.92]]}}, "density": {"method": "The volume that VASP's r²SCAN+rVV10 gave after the learned potential's quench.", "known_error": "It was about 4% under the measured density in 32 chalcogenide glasses and films.", "g_per_cm3": 4.64}, "thermal_conductivity": {"method": "Calculated by the harmonic theory of Allen and Feldman, in r²SCAN+rVV10 without spin, by our plane-wave PAW DFT code. That relaxed the cell's atoms again at its volume, to 0.003 eV/Å, and found its force constants by perturbation theory, at 300 eV and Γ. They were interpolated to 4×4×4 wavevectors, with the long-ranged forces of the Born charges. A mode's diffusivity sums its couplings to the others by the heat flux, and we gave that sum's delta function a Gaussian's standard deviation of 0.44 meV, which is four spacings of the lower half of the modes. The modes have Bose–Einstein statistics, and the structure is frozen at every temperature. Anharmonicity, the long free paths of sound waves, any electrons' heat and a film's interfaces are left out.", "known_error": "It usually reads low, and it failed its check on changes. For about 35 chalcogenide glasses and films at room temperature, it gave a median of about 0.75 of the measured value, and 0.6 to 1.15 for eight in ten. Most bulk selenides read about 0.7, as did Ge₂Sb₂Te₅, the best-measured film, while one laboratory's films and two Te-rich glasses mostly read high. It followed the changes among bulk Ge–Ga–Se glasses, but among like tellurides it did worse than assuming none. Other temperatures are unchecked, and many such glasses soften or crystallise below 600 K.", "at_300_k_w_per_m_k": 0.176, "along_x_y_and_z_at_300_k_w_per_m_k": [0.178, 0.19, 0.159], "by_temperature_w_per_m_k": {"100 K": 0.156, "150 K": 0.167, "200 K": 0.172, "250 K": 0.174, "300 K": 0.176, "400 K": 0.177, "500 K": 0.178, "600 K": 0.178}}, "dielectric_response": {"method": "Perturbation theory in r²SCAN+rVV10 by our DFT code, on one shifted k-point, with the ions' part from the harmonic modes at Γ. One soft mode can dominate that part in a cell.", "known_error": "These weren't checked against measurements, and defect levels in a quenched cell's gap can inflate them. In 99 chalcogenide cells the electronic constant was a median 6% above that of a method in VASP, and the static one 9%. In this cell, the program warned that the k-points may be too few for this response.", "electronic_dielectric_constant": 10.2, "static_dielectric_constant": 14.5, "mean_born_charges_e": {"As": 0.25, "Ge": 2.02, "Se": -1.54}}, "run_times": ["r²SCAN+rVV10 relaxation, perturbation theory with a field and Allen–Feldman sums in our DFT code (102 atoms): 1,034 s on 16 vCPUs (AMD EPYC)."]}